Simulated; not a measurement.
{"formula": "C5H9LiO2", "space_group": "P2_1/c", "property": "orbital make-up of the electronic states", "method": {"name": "r²SCAN+rVV10, with Löwdin's projections of the states", "program": "our DFT code", "known_error": "In our tests on 61 crystals, our DFT code and VASP agreed within 0.05 eV on a centre and 1 point on a share nine times in ten, but another choice of orbitals often changes a share by 10 to 60% of itself, and typically moves a centre by 0.1 eV, or by 0.3 for an early metal's d and 0.7 for a metal's p."}, "notes": ["Our DFT code projects the states on free atoms' orbitals, made orthogonal by Löwdin's method, and our own script averages over energy, so counts and shares are approximate.", "A shell's centre is the mean energy of the middle 80% of its filled states, over all its element's atoms, and its marks are the means around their 10% and 90% points. Its count includes its share of the bonds, so a formally empty shell has one too.", "What a shell has below the lowest energy that is counted, as in the 2s bands of N, O and F, is left out, so its count can be short.", "Energies are from the valence-band top, and states are counted down to −12 eV. A shell may have gaps between its marks, so its centre is a mean and needn't be a level. Weight in a distant band can pull a mark far out, and the centre too.", "The shares of the highest filled and the lowest empty state are means over any states that are degenerate with them. Those within 0.3 eV can differ, since a flatter band nearby can outweigh that state.", "The rest of the states lies in shells that aren't named, such as most elements' outer s, or in no orbital, as between the atoms. Most metals' empty p shells aren't projected on, so their neighbours' counts and shares take in part of that weight.", "The remaining notes are on the crystal's structure and ground state.", "The gap in r²SCAN+rVV10 is typically 20 to 30% too narrow, by our tests."], "structure": {"cell": {"a": 14.183, "b": 4.891, "c": 8.311, "beta": 96.84}, "sites": [["Li", "4e", 0.0036, 0.0998, 0.1459], ["H", "4e", 0.1488, 0.155, 0.4063], ["H", "4e", 0.214, 0.196, 0.5954], ["H", "4e", 0.2235, 0.7015, 0.3696], ["H", "4e", 0.2825, 0.7142, 0.566], ["H", "4e", 0.3143, 0.1056, 0.291], ["H", "4e", 0.3686, 0.1415, 0.4902], ["H", "4e", 0.3898, 0.6336, 0.2803], ["H", "4e", 0.4481, 0.6898, 0.4769], ["H", "4e", 0.4754, 0.6034, 0.8144], ["C", "4e", 0.1027, 0.5948, 0.0889], ["C", "4e", 0.182, 0.0401, 0.5118], ["C", "4e", 0.2563, 0.6573, 0.9621], ["C", "4e", 0.3397, 0.5106, 0.9006], ["C", "4e", 0.4178, 0.7077, 0.8657], ["O", "4e", 0.0585, 0.047, 0.6833], ["O", "4e", 0.083, 0.6587, 0.5561]], "relaxed_in": "r²SCAN+rVV10", "starting_structure": "a measured one from the Crystallography Open Database"}, "values": {"filled_shells": {"H 1s": {"electrons_per_atom": 0.7, "centre_eV": -3.9, "lower_mark_eV": -9.2, "upper_mark_eV": -1.5}, "C 2p": {"electrons_per_atom": 2.9, "centre_eV": -3.73, "lower_mark_eV": -7.2, "upper_mark_eV": -1.5}, "O 2p": {"electrons_per_atom": 4.8, "centre_eV": -2.45, "lower_mark_eV": -6.3, "upper_mark_eV": -0.1}}, "shares_within_0.3_eV_of_the_valence_band_top_percent": {"O 2p": 87, "C 2p": 9, "H 1s": 1, "the rest": 2}, "shares_within_0.3_eV_of_the_conduction_band_bottom_percent": {"C 2p": 52, "O 2p": 29, "H 1s": 9, "the rest": 10}, "shares_of_the_highest_filled_state_percent": {"O 2p": 89, "C 2p": 8, "H 1s": 1, "the rest": 2}, "shares_of_the_lowest_empty_state_percent": {"C 2p": 48, "O 2p": 28, "H 1s": 13, "the rest": 10}}, "ground_state": {"method": "r²SCAN+rVV10", "program": "our DFT code", "energy_above_hull_meV_per_atom": 51, "magnetic_order": "none"}, "run_times": {"this_property": ["Our DFT code, r²SCAN+rVV10 single point with density of states (68 atoms, 45 k-points, 336-point k-mesh for the density of states): 83 s on 16 vCPUs (AMD EPYC)."]}}